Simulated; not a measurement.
{"formula": "CsErZnSe3", "space_group": "Cmcm", "property": "the band gap in LAK, TASK, mTASK or HLE17, semilocal stand-ins for a hybrid", "method": {"name": "a meta-GGA made for gaps, starting from the crystal as relaxed in r²SCAN+rVV10", "program": "VASP 6.6.1", "settings": {"functional": "HLE17"}, "run_in": "HLE17", "in_general": "Each meta-GGA is self-consistent on the ground state's structure and magnetic order, without spin–orbit coupling. In our tests against measured gaps, mean errors for s–p semiconductors and wide-gap insulators were: TASK +0.1 and −0.5 eV, mTASK +0.4 and +0.5, LAK −0.2 and −2.4, HLE17 −0.3 and −1.7, and r²SCAN −0.6 and −2.5. All were low for oxides with empty d shells, and TASK averaged −0.7 in oxides and fluorides. VASP gives the levels, and our own scripts find the band edges. Any check in GPAW calls Libxc through a wrapper of our own for LAK and HLE17, and makes some of its PAW files afresh.", "caveats": ["HLE17's authors scaled its exchange and correlation empirically, partly to match semiconductors' measured band gaps, and this crystal may have been among those used.", "Our PAW files hold the 4f electrons of Er in the core, as those of a trivalent ion, so its 4f moments and levels are left out unless a method treats that shell by name."]}, "values": {"band_gap_in_HLE17_in_eV": 2.8, "excess_of_the_least_direct_gap_over_the_band_gap_in_HLE17_in_eV": 0.03}, "structure": {"cell": {"a": 4.092, "b": 15.799, "c": 10.8}, "sites": [["Cs", "4c", 0, 0.2587, 0.25], ["Er", "4a", 0, 0, 0], ["Zn", "4c", 0, 0.5407, 0.25], ["Se", "4c", 0, 0.946, 0.25], ["Se", "8f", 0, 0.3817, 0.5564]], "relaxed_in": "r²SCAN+rVV10", "starting_structure": "a measured one from the Crystallography Open Database"}, "notes_on_the_results": {"notes": ["Band gap in HLE17, by VASP, on the structure that r²SCAN+rVV10 gave: 2.80 eV, indirect, from Γ to the zone-boundary point k = (0, 1, 0). The least direct gap is 2.83 eV, at Γ. Here k is in the reciprocal axes of the conventional cell.", "Band gap in r²SCAN+rVV10 itself, by our DFT code in the ground state: 2.57 eV, indirect, from Γ to the zone-boundary point k = (0, 1, 0)."]}, "run_times": {"this_calculation": ["VASP, HLE17 ground state and band-edge search (12 atoms, 48 k-points): 7.8 min on 16 vCPUs (AMD EPYC)."]}}